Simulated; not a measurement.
{"formula": "Zn2SiO4", "space_group": "Pbca", "property": "electronic permittivity and Born charges", "method": {"name": "HSE06 perturbation theory, with the ions held, on the structure from r²SCAN", "program": "dft", "known_error": "In our tests of HSE06 on 19 crystals without moments, the electronic permittivity was typically 2% from the measured one, and at worst 35% too low."}, "notes": ["The indices and the reflectance, at normal incidence, hold well below the gap and above the vibrations, and the polarisability is by Clausius and Mossotti's relation. A single permittivity is a mean over directions, and the single index and the reflectance follow from the mean electronic permittivity. The principal indices are listed lowest first, and the birefringence is their spread.", "Tensors have x along a and y in the plane of a and b, and a Born tensor is that of the atom at its site's listed position, with a row for each direction of the field. An element's sites are numbered in the structure's order.", "The structure's stability wasn't tested in HSE06.", "The remaining notes are on the crystal's structure and ground state.", "The measured crystal that matches it was made under high pressure, and may be only metastable at normal pressure.", "A real form can lie above another if it is made at high pressure or temperature. DFT can also misrank two forms, as r²SCAN puts rutile above anatase, and hcp Co above bcc.", "The gap in r²SCAN is typically 20 to 30% too narrow, by our tests."], "caution": "Some of these results are doubtful; see the notes after them.", "values": {"electronic_permittivity": 3.04, "refractive_index": 1.74, "principal_refractive_indices": [1.729, 1.744, 1.754], "birefringence": 0.025, "reflectance_below_the_gap": 0.073, "electronic_polarisability_Å3_per_formula_unit": 7.78, "electronic_permittivity_tensor": [[3.08, 0, 0], [0, 2.99, 0], [0, 0, 3.04]], "born_charges_e": [{"site": "Zn1", "mean": 2.19, "tensor": [[2.03, 0, -0.11], [0.01, 2.38, 0.25], [-0.14, 0.16, 2.17]]}, {"site": "Zn2", "mean": 2.12, "tensor": [[2.36, 0.03, 0.07], [0.09, 1.81, -0.09], [0.12, -0.18, 2.18]]}, {"site": "Si", "mean": 3.12, "tensor": [[3.13, -0.06, 0.03], [0, 3.09, 0.19], [0.15, 0.06, 3.15]]}, {"site": "O1", "mean": -1.84, "tensor": [[-2.12, 0.09, -0.37], [0.14, -1.33, -0.14], [-0.31, -0.13, -2.06]]}, {"site": "O2", "mean": -1.84, "tensor": [[-1.31, -0.11, 0.02], [-0.15, -2.11, 0.22], [-0.06, 0.15, -2.09]]}, {"site": "O3", "mean": -1.85, "tensor": [[-2.28, -0.27, -0.31], [-0.25, -1.57, -0.33], [-0.22, -0.39, -1.69]]}, {"site": "O4", "mean": -1.91, "tensor": [[-1.82, 0.08, 0.22], [0.14, -2.25, 0.46], [0.18, 0.44, -1.66]]}]}, "measured": ["Measured on Zn2SiO4 (willemite, R-3): refractive index 1.69 (at 589 nm, single value).", "Measured on Zn2SiO4 (R-3): refractive index 1.72.", "Measured on Zn2SiO4 (willemite, R-3): refractive index 1.691 (at 589 nm).", "Measured on Zn2SiO4 (willemite, R-3): size of the birefringence 0.03 (at 589 nm).", "Measured on Zn2SiO4 (β): size of the birefringence 0.009 (at 589 nm).", "Measured on Zn2SiO4 (phase not stated): size of the birefringence 0.009 (at 589 nm, biaxial form)."], "structure": {"cell": {"a": 6.108, "b": 10.905, "c": 9.678}, "sites": [["Zn", "8c", 0.0563, 0.1594, 0.185], ["Zn", "8c", 0.1539, 0.5634, 0.9193], ["Si", "8c", 0.1371, 0.6246, 0.6196], ["O", "8c", 0.0758, 0.1359, 0.9814], ["O", "8c", 0.0971, 0.5132, 0.7301], ["O", "8c", 0.1495, 0.0987, 0.5231], ["O", "8c", 0.1686, 0.7511, 0.2148]], "relaxed_in": "r²SCAN", "starting_structure": "a measured one from the Crystallography Open Database"}, "ground_state": {"method": "r²SCAN", "program": "dft", "energy_above_hull_meV_per_atom": 45, "magnetic_order": "none"}, "notes_on_the_results": {"notes": ["Those differ slightly, which adds to the error of any difference between the runs, and can by itself fail a check.", "The field's k-mesh was a little too coarse. So HSE06's response is corrected by two thirds of the change that r²SCAN shows from that mesh to a converged one, since HSE06's electronic permittivity changed by about that share in our tests. Uncorrected, the mean electronic permittivity is 3.01.", "The remaining notes are on the crystal's structure and ground state.", "The crystal lies 45 meV per atom above another structure of this formula, a measured one (COD 9007627) in space group R-3."]}, "run_times": {"this_property": ["HSE06 single point (56 atoms, 4 k-points): 26 s on 16 vCPUs (AMD EPYC).", "HSE06 DFPT permittivity and Born charges with their ground state (56 atoms, 4 k-points): 23 min on 16 vCPUs (AMD EPYC).", "r²SCAN DFPT permittivity and Born charges with their ground state (56 atoms, 4 k-points): 2.9 min on 16 vCPUs (AMD EPYC).", "r²SCAN DFPT permittivity and Born charges with their ground state (56 atoms, 16 k-points, further k-points of its own for the field's response): 57 s on 16 vCPUs (AMD EPYC).", "Together these used 7.4 vCPU-hours."]}}